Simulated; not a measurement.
{"formula": "CaNiCuSi", "space_group": "R3m", "property": "plasma frequency and Fermi velocity", "method": {"name": "r²SCAN", "program": "The DFT code and BoltzTraP2 26.3.1", "known_error": "In our tests on 28 metals, its plasma frequencies missed the measured ones by 13% in the median and were mostly too high, most of all in the magnets Fe and FeSn, at 1.7 and 2.6 times the measured."}, "notes": ["BoltzTraP2 interpolated the bands from 366 irreducible k-points. The sums over the Fermi surface are at 300 K, without spin–orbit coupling. The plasma frequency is Drude's, unscreened. All electrons are taken to have one mean free path λ, which isn't calculated. Correlations that make electrons heavier are left out."], "values": {"plasma_frequency_eV": 5.31, "rms_fermi_velocity_1e5_m_per_s": 6.97, "resistivity_times_mean_free_path_1e-16_ohm_m2": 13.2, "lowest_plasma_frequency_eV": 1.88, "highest_plasma_frequency_eV": 6.37, "resistivity_times_mean_free_path_along_best_axis_1e-16_ohm_m2": 9.4, "resistivity_times_mean_free_path_along_worst_axis_1e-16_ohm_m2": 69.8}, "structure": {"cell": {"a": 4.015, "c": 14.891}, "sites": [["Ca", "3a", 0, 0, 0], ["Ni", "3a", 0, 0, 0.1906], ["Cu", "3a", 0, 0, 0.8078], ["Si", "3a", 0, 0, 0.5123]], "relaxed_in": "r²SCAN", "starting_structure": "a calculated one from the Alexandria database"}, "ground_state": {"method": "r²SCAN", "program": "dft", "energy_above_hull_meV_per_atom": 17, "magnetic_order": "none"}, "notes_on_the_results": {"notes": ["The plasma frequency is 6.37 eV in the ab plane and 1.88 along c, with a root mean square of 5.31. On their own k-mesh, these sums have 0.39 states per eV and atom at the Fermi level.", "The resistivity times λ is 9.40 × 10⁻¹⁶ Ω m² in the ab plane and 69.8 along c, with a harmonic mean of 13.2."]}, "run_times": {"this_property": ["r²SCAN single point with band energies, 3 runs (4 atoms, 700 k-points): from 15 s (bands at 144 k-points) to 17 s (bands at 366 k-points) on 4 vCPUs (AMD EPYC), summing to 48 s.", "BoltzTraP2, band interpolation and Boltzmann transport, 2 runs (4 atoms, 3 bands): 8 s (144 irreducible k-points) and 9 s (366 irreducible k-points) on 4 vCPUs (AMD EPYC).", "Together these used 4.3 vCPU-minutes."]}}